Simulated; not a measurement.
{"formula": "LaGa3(BO3)4", "space_group": "R32", "property": "band gap", "method": {"name": "HSE06, without phonons or spin–orbit coupling, but for the values that name the coupling", "program": "dft"}, "notes": ["Coordinates of k are in the reciprocal axes of the conventional cell."], "structure": {"cell": {"a": 9.532, "c": 7.557}, "sites": [["La", "3a", 0, 0, 0], ["Ga", "9d", 0.553, 0, 0], ["B", "3b", 0, 0, 0.5], ["B", "9e", 0.4433, 0, 0.5], ["O", "9e", 0.5891, 0, 0.5], ["O", "9e", 0.8544, 0, 0.5], ["O", "18f", 0.0289, 0.2179, 0.1903]], "relaxed_in": "r²SCAN", "starting_structure": "a calculated one from the Alexandria database"}, "values": {"band_gap_eV": 6.6, "gap_type": "indirect", "valence_top_at": "zone-boundary point k = (0, 1, 0.5)", "conduction_bottom_at": "Γ", "least_direct_gap_eV": 6.67, "least_direct_gap_at": "Γ", "band_gap_with_spin_orbit_eV": 6.59}, "ground_state": {"method": "r²SCAN", "program": "dft", "energy_above_hull_meV_per_atom": 12, "band_gap_eV": 5.2, "magnetic_order": "none"}, "notes_on_the_results": {"notes": ["The gap with spin–orbit coupling is HSE06's, less the 0.01 eV that the coupling takes from the gap in r²SCAN on this structure."], "on_the_method": {"known_error": "In our tests on 19 crystals other than halides to which it gave over 6 eV, HSE06 missed the measured gap, mostly an edge of absorption, by 0.65 eV on average, and was usually too narrow."}}, "run_times": {"this_property": ["HSE06 single point with band energies (20 atoms, 3×3×3 k-mesh, bands at 5 k-points): 29 s on 16 vCPUs (Intel Xeon).", "r²SCAN+SOC single point with band energies (20 atoms, 54 k-points, with a search for the band edges over many further k-points): 30 s on 16 vCPUs (AMD EPYC).", "Together these used 16 vCPU-minutes.", "Of these, the runs added for a study of the band edges with spin–orbit coupling (methods run: r²SCAN+SOC) used 8.0 vCPU-minutes.", "A calculation may also rest on runs that weren't added for it."]}}